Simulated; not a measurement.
{"formula": "VNi9Al2", "space_group": "P4/mmm", "property": "magnetocrystalline anisotropy and orbital moments", "method": {"name": "r²SCAN with spin–orbit coupling, in the projected form, by second variation, summed by tetrahedra, without the spins' canting", "program": "dft", "known_error": "On 20 ferromagnetic metals in our tests, given their measured structures and orders, it had the measured easy direction for 16 and the anisotropy constant within a factor of two for 10, but another order can reverse its sign. r²SCAN has no unique form for spins that can tilt. On 60 random magnets with small cells, in the DFT code but with smearing, older PAW data and coarser k-meshes, the spin–orbit part in its multicollinear form, which we trust less, differed from the projected form's by a median of 21%, and had the other sign for 6."}, "notes": ["The anisotropy is for 0 K, and includes the dipolar energy. We haven't tested the orbital moments against measurements."], "caution": "Some of these results are doubtful; see the notes after them.", "structure": {"cell": {"a": 3.526, "c": 10.514}, "sites": [["V", "1a", 0, 0, 0], ["Ni", "1c", 0.5, 0.5, 0], ["Ni", "2e", 0, 0.5, 0.5], ["Ni", "2h", 0.5, 0.5, 0.3324], ["Ni", "4i", 0, 0.5, 0.1631], ["Al", "2g", 0, 0, 0.3349]], "relaxed_in": "r²SCAN", "starting_structure": "a calculated one from the Materials Project"}, "values": {"anisotropy_constant_MJ_per_m3": 0.0088, "anisotropy_energy_meV_per_magnetic_atom": 0.0014, "easy_axis": "c", "direction_is_clear_of_the_k_point_error": false, "spin_magnetisation_T": 0.07, "orbital_moments_μB": {"spins along c": {"Ni1": 0.003, "Ni2": 0.014, "Ni3": 0.009, "Ni4": 0.004}, "spins along a": {"Ni1": 0.001, "Ni2": 0.013, "Ni3": 0.014, "Ni4": 0.004}}}, "ground_state": {"method": "r²SCAN", "program": "dft", "energy_above_hull_meV_per_atom": 0, "magnetic_order": "ferrimagnetic", "kind_of_order_is_decided_in_this_method": false}, "notes_on_the_results": {"notes": ["In the calculated order, spins are parallel out to 3.53 Å, and opposed in all of the Ni3–V pairs at 4.29 Å and in none of the Ni2–Ni3 pairs at 4.32 Å. An element's sites are numbered as they come in the structure. The real crystal's pattern can be another.", "Spin–orbit coupling is added to the collinear state by second variation. In r²SCAN the spin moments within atomic spheres are V −0.14, Ni1 0.04, Ni2 0.24, Ni3 0.20, Ni4 0.07 μB. The magnetic atoms are taken to be those of V, Ni2 and Ni3.", "The easy axis comes out as c. Spins at right angles to it, along a, cost 0.0014 meV per magnetic atom more, so K = 0.0088 MJ/m³, to within about 0.0133 from the k-points and how they are summed. K is too near its error, so which direction is easier isn't settled.", "In meV per magnetic atom, the energy along a less that along c is made of +0.0018 from spin–orbit coupling in second variation with smearing, −0.0001 from removing the smearing and −0.0002 from the dipolar fields between the atoms (without a sample's shape). Half the change in each element's spin–orbit energy is V +0.0000, Ni +0.0024, Al +0.0000. That splits what two elements cause together equally between them, and would add up to the first part if second order were exact.", "Orbital moments are means over a site's atoms, projected on orthogonalised (Löwdin) atomic orbitals, in second variation, and positive where parallel to the atom's spin.", "The anisotropy field 2|K|/M would be 0.298 T and the hardness 1.42, but no field, magnetic hardness or energy product is given as a value, since K's sign isn't settled.", "The dipolar part is summed over the spin density of the run without spin–orbit coupling. It leaves out each atom's field on itself, taking an atom to be all the points that lie nearest to it.", "In its projected form, r²SCAN sees the spin density only along the direction that is being tested, so a tilt of the spins away from that direction has no exchange field. Symmetry lets the spins cant when they lie along some of these directions. The projected form leaves out the energy of that canting, which can exceed the whole anisotropy, and reverse its sign.", "The finest k-mesh has 2,304 points. The directions' energies are summed on it by tetrahedra, which have no smearing but converge more slowly with the k-mesh. The density, the spin and orbital moments and the elements' shares have a Gaussian smearing of 0.1 eV. The PAW data and the cutoff, of 528 eV, are the defaults of the DFT code.", "The remaining notes are on the crystal's structure and ground state.", "The magnetic order is undecided, since the lowest states are too close to rank with confidence. DFT often gives a metal weak moments that the real one lacks, so this one's may not be real."]}, "run_times": {"this_property": ["r²SCAN single point (12 atoms, 288 k-points, spin-polarised): 42 s on 4 vCPUs (Intel Xeon).", "NumPy and SciPy, dipolar sum over the spin density: 8 s on 4 vCPUs (Intel Xeon).", "r²SCAN single point with force-theorem magnetic anisotropy, continued from the converged state (12 atoms, 288 k-points, 2,304-point k-mesh for the non-self-consistent bands, spin-polarised): 7.0 min on 4 vCPUs (Intel Xeon).", "Together these used 31 vCPU-minutes."]}}